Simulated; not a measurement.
{"formula": "ScHfFeCo", "space_group": "P4mm", "property": "relaxed structure and formation energy", "method": {"name": "r²SCAN", "program": "dft", "known_error": "On magnetic metals in our tests, it missed measured formation enthalpies by 0.08 eV per atom and volumes by 2% on average. Its competing phases and elements may have used any of our builds. Put on one zero, their energies agreed within 0.13 meV per atom in nine of ten, but about one magnetic run in fifty ended in another state."}, "notes": ["A learned potential took the relaxation's first steps, and DFT finished it. No distortion of lower symmetry was looked for, except any that an order of spins or orbitals brings, so the crystal may be unstable against one.", "The values with spin–orbit coupling rest on a further run, with no atom moved and the spins started along c. All the others leave it out.", "The hull is built from a list of measured and predicted phases of these elements, in the same method. Most of those were relaxed by a learned potential and then loosely by DFT, which in a few left the potential's cell as it was.", "In our tests the cohesive energies of 22 transition metals missed by 0.4 eV per atom on average, and a compound carries its elements' errors in proportion.", "The states at the Fermi level are averaged over about 0.1 eV.", "Our list of phases has no other structure of this formula, so none was compared.", "r²SCAN puts the magnetic metals Cr, Fe and Co too low in energy beside many of their compounds, so one that has been made can seem unstable, most of all where that element is among its competing phases. In our tests, the formation energies of CoSb, Co₂P, Zr₂Co, HfCo₂, FeGe, FeSi and Cr₃Si lay about 0.1 to 0.2 eV per atom above measured ones, but those of Pt's alloys with Cr or Fe (CrPt₃, FePt, FePt₃ and Fe₃Pt) lay about as far below.", "r²SCAN can give a metal moments that are too large, or that the real one lacks, and can choose the wrong order."], "caution": "Some of these results are doubtful; see the notes after them.", "structure": {"cell": {"a": 3.14, "c": 6.232}, "sites": [["Sc", "1a", 0, 0, 0], ["Hf", "1a", 0, 0, 0.4929], ["Fe", "1b", 0.5, 0.5, 0.2565], ["Co", "1b", 0.5, 0.5, 0.74]], "relaxed_in": "r²SCAN", "before_relaxation": {"source": "a calculated one from the Alexandria database", "space_group": "P4mm", "cell": {"a": 3.139, "c": 6.22}, "sites": [["Sc", "1a", 0, 0, 0], ["Hf", "1a", 0, 0, 0.4967], ["Fe", "1b", 0.5, 0.5, 0.2569], ["Co", "1b", 0.5, 0.5, 0.7411]]}}, "values": {"formation_energy_eV_per_atom": -0.197, "energy_above_hull_meV_per_atom": 93, "cohesive_energy_eV_per_atom": 5.14, "band_gap_eV": 0.0, "states_at_fermi_level_per_eV_per_atom": 0.24, "unenhanced_sommerfeld_coefficient_mJ_per_K2_per_mol_of_atoms": 0.57, "density_g_per_cm3": 9.14, "volume_Å3_per_atom": 15.37, "magnetic_order": "ferrimagnetic", "kind_of_order_is_decided_in_this_method": false, "net_moment_μB_per_formula_unit": 0.19, "formation_energy_with_spin_orbit_eV_per_atom": -0.203, "band_gap_with_spin_orbit_eV": 0.0, "states_at_fermi_level_with_spin_orbit_per_eV_per_atom": 0.25, "dimensions_of_bonding": 3, "is_polar": true, "nearest_neighbours_Å": {"Hf–Fe": 2.67, "Hf–Co": 2.7, "Sc–Fe": 2.74}, "neighbours": {"Sc": "4 Fe at 2.74 Å, 4 Co at 2.75 Å, 2 Hf at 3.07 and 3.16 Å and 4 Sc at 3.14 Å", "Hf": "4 Fe at 2.67 Å, 4 Co at 2.70 Å, 2 Sc at 3.07 and 3.16 Å and 4 Hf at 3.14 Å", "Fe": "4 Hf at 2.67 Å, 4 Sc at 2.74 Å, 2 Co at 3.01 and 3.22 Å and 4 Fe at 3.14 Å", "Co": "4 Hf at 2.70 Å, 4 Sc at 2.75 Å, 2 Fe at 3.01 and 3.22 Å and 4 Co at 3.14 Å"}, "lowest_mixture_of_other_formulas": [{"formula": "ScHfCo2", "space_group": "P4/mmm", "share_of_atoms": 0.5, "formation_energy_eV_per_atom": -0.387, "structure_is_from": "Alexandria"}, {"formula": "HfFe2", "space_group": "Fd-3m", "share_of_atoms": 0.375, "formation_energy_eV_per_atom": -0.256, "structure_is_from": "the Materials Project"}, {"formula": "Sc", "share_of_atoms": 0.125}], "energy_above_that_mixture_meV_per_atom": 93}, "notes_on_the_results": {"notes": ["Another order lies about as low in the rougher runs, and the net moment is small, so the kind of order isn't decided.", "The formation energy is relative to hcp Sc (ferromagnetic in r²SCAN, unlike the real metal; the moments lower that metal by about 40 meV per Sc atom), hcp Hf, ferromagnetic bcc Fe and ferromagnetic fcc Co (lower in r²SCAN than its usual form).", "Its electrons could fill whole bands, but these overlap the next by at least 1.28 eV."]}, "run_times": {"relaxation_and_ground_state": ["The learned potential PET-OMat, first guess at the structure, which DFT may not use (4 atoms): 9 s on 4 vCPUs (AMD EPYC).", "r²SCAN single point, 2 runs (4 atoms, spin-polarised): 26 s (576 k-points, light settings) and 64 s (150 k-points) on 4 vCPUs (AMD EPYC).", "r²SCAN relaxation, 3 runs (4 atoms, spin-polarised): from 27 s (512 k-points, 7 steps) to 40 s (512 k-points, 9 steps) on 4 vCPUs (AMD EPYC), summing to 98 s.", "r²SCAN relaxation, 6 runs (spin-polarised): from 34 s (4 atoms, 3,150 k-points, 6 steps) to 2.5 min (8 atoms, 1,728 k-points, 6 steps) on 16 vCPUs (AMD EPYC), summing to 6.2 min.", "r²SCAN single point, 19 runs (light settings): from 8 s (4 atoms, 810 k-points) to 52 s (8 atoms, 400 k-points, spin-polarised) on 4 vCPUs (AMD EPYC), summing to 8.3 min.", "r²SCAN single point, 2 runs (spin-polarised): 28 s (16 atoms, 200 k-points, light settings) and 64 s (8 atoms, 1,728 k-points) on 16 vCPUs (AMD EPYC).", "r²SCAN single point with band energies (4 atoms, 3,388 k-points, bands at 306 k-points, spin-polarised): 30 s on 16 vCPUs (AMD EPYC).", "r²SCAN single point with density of states (4 atoms, 2,250 k-points, spin-polarised): 48 s on 4 vCPUs (AMD EPYC).", "r²SCAN+SOC single point with density of states (4 atoms, 2,250 k-points): 53 s on 16 vCPUs (AMD EPYC).", "Together these used 3.3 vCPU-hours."]}}